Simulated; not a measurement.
{"formula": "Ru2MnSi", "space_group": "Fm-3m", "property": "relaxed structure and ground state", "method": {"name": "vdW-DF-cx", "program": "VASP 6.6.1", "in_general": "The crystal is relaxed with density functional theory in VASP, a plane-wave PAW code, using vdW-DF-cx, a nonlocal van der Waals functional, with spin. DFT starts from a learned potential's guess (PET-MAD or PET-OMat) where that lies near the starting structure, and from the starting structure too where the guess goes far. A few collinear magnetic orders are tried wherever a moment survives, and the relaxation keeps the starting symmetry unless such an order lowers it. All this is at 0 K, for perfectly ordered crystals, without zero-point energy, spin–orbit coupling or a Hubbard U. VASP gives the energies, forces and stresses, and our own optimiser moves the atoms and the cell, with the stress corrected for the finite cutoff.", "caveats": ["This functional's exchange is a GGA's, which makes a magnetic insulator's gap far too narrow, or closes it. In our test rev-vdW-DF2 gave NiCl₂ 1.0 eV, where HSE06 gave 4.2."]}, "notes": ["This functional's exchange is a GGA's, which makes a magnetic insulator's gap far too narrow, or closes it. In our test rev-vdW-DF2 gave NiCl₂ 1.0 eV, where HSE06 gave 4.2."], "structure": {"cell": {"a": 5.861}, "sites": [["Ru", "8c", 0.25, 0.25, 0.25], ["Mn", "4a", 0, 0, 0], ["Si", "4b", 0.5, 0.5, 0.5]], "relaxed_in": "vdW-DF-cx", "starting_structure": "a calculated one from the Materials Cloud three-dimensional crystals database, as copied in the data set Massive Atomic Diversity", "before_relaxation": {"space_group": "Fm-3m", "cell": {"a": 5.844}, "sites": [["Ru", "8c", 0.25, 0.25, 0.25], ["Mn", "4a", 0, 0, 0], ["Si", "4b", 0.5, 0.5, 0.5]]}}, "values": {"volume_Å3_per_atom": 12.59, "density_g_per_cm3": 9.41, "formation_energy_eV_per_atom": -0.457, "band_gap_eV": 0.0, "magnetic_order": "antiferromagnetic", "net_spin_moment_μB_per_formula_unit": 0.0, "largest_atomic_spin_moment_μB": 2.91}, "notes_on_the_results": {"notes": ["Relaxed Ru₂MnSi: space group Fm-3m, 4 atoms in the primitive cell, 12.59 Å³ per atom, 9.41 g/cm³", "Neighbours: Ru has 4 Si at 2.54 Å, 4 Mn at 2.54 Å and 6 Ru at 2.93 Å. Mn has 8 Ru at 2.54 Å and 6 Si at 2.93 Å. Si has 8 Ru at 2.54 Å and 6 Mn at 2.93 Å.", "Formation energy: −0.457 eV per atom, from hcp Ru (space group P6_3/mmc), antiferromagnetic fcc Mn (space group Fm-3m, not its usual form) and Si (space group Fd-3m).", "Magnetism: antiferromagnetic, with no net moment. Spins are opposed in half of the Mn–Mn pairs at 4.14 Å and in all at 5.86 Å. The spins form alternating (111) layers, 3.4 Å apart. The moments within atomic spheres, whose radii are about 0.4 of each atom's shortest bond and so grow with it, are Ru ±0.08, Mn ±2.91 μB.", "This is the lowest state found from five collinear starts. On the structure relaxed from parallel spins, rougher runs with fewer k-points give the states these energies in meV per Mn, by the share of Mn–Mn pairs that are opposed: this order (half at 4.14 Å and all at 5.86 Å), −41; parallel, 0; 2/3 at 4.14 Å and none at 5.86 Å, +52; 2/3 at 4.14 Å and 1/3 at 5.86 Å, +68. With each relaxed and with the full k-points, this state lies 41 meV per Mn below parallel spins. The list leaves out the state without moments, which lies at +997.", "Band gap (vdW-DF-cx): none, so it is a metal. The density of states at the Fermi level, averaged over about 0.1 eV, is 0.60 per eV per atom."]}, "run_times": {"this_calculation": ["VASP, vdW-DF-cx single point, 7 runs: from 26 s (4 atoms, 5×5×5 k-mesh, spin-polarised, light settings) to 3.0 min (8 atoms, 500 k-points, spin-polarised) on 16 vCPUs, summing to 8.0 min.", "VASP, vdW-DF-cx single point (16 atoms, 128 k-points, spin-polarised, light settings): 3.5 min on 32 vCPUs (Intel Xeon).", "The learned potential PET-OMat, finite-difference Hessian to precondition DFT's relaxation, 4 runs: from 7 s to 8 s (both of those: 4 atoms) on 4 vCPUs (Intel Xeon), summing to 29 s.", "VASP, vdW-DF-cx relaxation, 4 runs (spin-polarised): from 90 s (4 atoms, 7×7×7 k-mesh, 3 steps) to 7.1 min (8 atoms, 196 k-points, 4 steps) on 16 vCPUs, summing to 17 min.", "VASP, vdW-DF-cx single point with band energies (8 atoms, 500 k-points, bands at 150 k-points, spin-polarised): 3.4 min on 16 vCPUs (AMD EPYC).", "Together these used 9.5 vCPU-hours."]}}